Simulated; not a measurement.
{"series": "Hf0.5Zr0.5O2 with 1 X on cation sites, in a cell of 32 formula units, stress-free", "what_changes": "the element X", "about": "These values are gathered from the members' own records, and the series may have further members that aren't given here. A pair of members is compared in the methods that have both. The methods disagree on it if two put it in opposite orders, each by more than any stated margin, and it's otherwise too close to tell if one is within that margin. Signs are counted likewise. A percentage is null where the mean size is within the margin. Agreement between methods doesn't show that they're right.", "quantities": [{"quantity": "the monoclinic (P2₁/c) phase's energy over the polar phase's, in meV per formula unit", "methods_and_checks": ["DFT, from structures that the learned potential PET-MAD proposed. Each semilocal functional has its own relaxations, and any other method is a single point on those of r²SCAN+rVV10. The nearest checks against measurements follow, for r²SCAN+rVV10. The tetragonal phase's energy over the monoclinic's at 0 K, against the heats of that change in hot HfO2 and ZrO2: 28% too high on 2 values (mark 30%); the change is 98% off. This missed our marks. Whether the dopants with which one lab found a high remanent polarisation (Y, La, Sr, Ba, Nd, Sm and Er) favour polar over monoclinic HfO2, at 6.25%, more than those with a low one (Al, Ga, In, Mg, Co and Ni): 42 of 42 pairs go the right way. This met our marks. The order within either group wasn't tested. Which way HfO2's phases move with more Y, Sr, Ba, Mg or Ce, against experiment: 5 of 6 go the right way. This met our marks. The wrong one is Mg's."], "members": [{"member": "Si", "r²SCAN+rVV10": -33.7, "r²SCAN": -52.2, "PBEsol": -53.5, "LDA": -40.8, "HSE06": -66.0}, {"member": "Ge", "r²SCAN+rVV10": -35.4, "r²SCAN": -51.8, "PBEsol": -53.1, "LDA": -41.5, "HSE06": -63.0}, {"member": "Ce", "r²SCAN+rVV10": -31.6, "r²SCAN": -48.5, "PBEsol": -49.4, "LDA": -36.7, "HSE06": -58.9}, {"member": "Ti", "r²SCAN+rVV10": -40.2, "r²SCAN": -56.7, "PBEsol": -58.0, "LDA": -45.9, "HSE06": -67.0}, {"member": "C", "r²SCAN+rVV10": -40.3, "r²SCAN": -57.6, "PBEsol": -57.5, "LDA": -45.2, "HSE06": -70.0}, {"member": "Te", "r²SCAN+rVV10": -39.4, "r²SCAN": -56.9, "PBEsol": -57.1, "LDA": -44.8, "HSE06": -68.6}], "agreement": {"margin": 2.0, "all methods": {"on_each_member's_sign": {"agree": 6, "disagree": 0}, "on_each_pair's_order": {"agree": 10, "disagree": 0, "too_close_to_tell": 5}}, "r²SCAN against r²SCAN+rVV10": {"on_each_member's_sign": {"agree": 6, "disagree": 0}, "on_each_pair's_order": {"agree": 11, "disagree": 0, "too_close_to_tell": 4}, "mean_difference": -17.2, "mean_absolute_difference_as_percent_of_the_mean_size": 46.7, "mean_absolute_difference_in_changes_between_members_as_percent_of_their_mean_size": 20.7}, "PBEsol against r²SCAN+rVV10": {"on_each_member's_sign": {"agree": 6, "disagree": 0}, "on_each_pair's_order": {"agree": 11, "disagree": 0, "too_close_to_tell": 4}, "mean_difference": -18.0, "mean_absolute_difference_as_percent_of_the_mean_size": 49.0, "mean_absolute_difference_in_changes_between_members_as_percent_of_their_mean_size": 20.0}, "LDA against r²SCAN+rVV10": {"on_each_member's_sign": {"agree": 6, "disagree": 0}, "on_each_pair's_order": {"agree": 11, "disagree": 0, "too_close_to_tell": 4}, "mean_difference": -5.72, "mean_absolute_difference_as_percent_of_the_mean_size": 15.5, "mean_absolute_difference_in_changes_between_members_as_percent_of_their_mean_size": 21.3}, "HSE06 against r²SCAN+rVV10": {"on_each_member's_sign": {"agree": 6, "disagree": 0}, "on_each_pair's_order": {"agree": 10, "disagree": 0, "too_close_to_tell": 5}, "mean_difference": -28.8, "mean_absolute_difference_as_percent_of_the_mean_size": 78.4, "mean_absolute_difference_in_changes_between_members_as_percent_of_their_mean_size": 54.2}}}, {"quantity": "the tetragonal (P4₂/nmc) phase's energy over the polar phase's, in meV per formula unit", "methods_and_checks": ["DFT, from structures that the learned potential PET-MAD proposed. Each semilocal functional has its own relaxations, and any other method is a single point on those of r²SCAN+rVV10. The nearest checks against measurements follow, for r²SCAN+rVV10. The tetragonal phase's energy over the monoclinic's at 0 K, against the heats of that change in hot HfO2 and ZrO2: 28% too high on 2 values (mark 30%); the change is 98% off. This missed our marks. Whether the dopants with which one lab found a high remanent polarisation (Y, La, Sr, Ba, Nd, Sm and Er) favour polar over monoclinic HfO2, at 6.25%, more than those with a low one (Al, Ga, In, Mg, Co and Ni): 42 of 42 pairs go the right way. This met our marks. The order within either group wasn't tested. Which way HfO2's phases move with more Y, Sr, Ba, Mg or Ce, against experiment: 5 of 6 go the right way. This met our marks. The wrong one is Mg's."], "members": [{"member": "Si", "note": "Its own record lists a doubt. Of the Hf and Zr that could have eight bonds in the tetragonal cell, fewer keep them in r²SCAN (52%) than in r²SCAN+rVV10 (100%). So that cell has distorted there, and part of the difference between the functionals is one of structure.", "r²SCAN+rVV10": 5.5, "PBEsol": 7.7, "LDA": -4.3, "HSE06": 4.8}, {"member": "Ge", "r²SCAN+rVV10": 21.8, "r²SCAN": 24.9, "PBEsol": 22.0, "LDA": 8.9, "HSE06": 22.5}, {"member": "Ce", "r²SCAN+rVV10": 46.4, "r²SCAN": 49.5, "PBEsol": 42.6, "LDA": 30.0, "HSE06": 47.6}, {"member": "Ti", "r²SCAN+rVV10": 46.3, "r²SCAN": 47.8, "PBEsol": 43.9, "LDA": 34.2, "HSE06": 45.1}, {"member": "C", "note": "Its own record lists a doubt. The cell that is listed as tetragonal is so only on average. It has distorted with the cell's own period, and only 55% of the Hf and Zr that could have eight bonds keep them. An undistorted tetragonal phase would lie higher.", "r²SCAN+rVV10": 38.8, "r²SCAN": 38.4, "PBEsol": 37.4, "LDA": 30.9, "HSE06": 37.1}, {"member": "Te", "r²SCAN+rVV10": 61.6, "r²SCAN": 62.7, "PBEsol": 56.5, "LDA": 45.4, "HSE06": 61.0}]}, {"quantity": "the polar phase's gap, in eV", "methods_and_checks": ["DFT, from structures that the learned potential PET-MAD proposed. Each semilocal functional has its own relaxations, and any other method is a single point on those of r²SCAN+rVV10. The gap counts a defect's level. The nearest checks against measurements follow. The HSE06 gap, against a film of Hf0.5Zr0.5O2: 6% too high on 1 value (mark 10%). This met our marks."], "members": [{"member": "Si", "r²SCAN+rVV10": 4.45, "r²SCAN": 4.44, "PBEsol": 3.89, "LDA": 3.91, "HSE06": 5.59}, {"member": "Ge", "r²SCAN+rVV10": 4.4, "r²SCAN": 4.42, "PBEsol": 3.74, "LDA": 3.76, "HSE06": 5.54}, {"member": "Ce", "r²SCAN+rVV10": 2.42, "r²SCAN": 2.37, "PBEsol": 2.13, "LDA": 2.19, "HSE06": 4.05}, {"member": "Ti", "r²SCAN+rVV10": 3.41, "r²SCAN": 3.41, "PBEsol": 3.03, "LDA": 3.05, "HSE06": 4.69}, {"member": "C", "r²SCAN+rVV10": 4.18, "r²SCAN": 4.21, "PBEsol": 3.64, "LDA": 3.6, "HSE06": 5.31}, {"member": "Te", "r²SCAN+rVV10": 3.65, "r²SCAN": 3.69, "PBEsol": 3.27, "LDA": 3.24, "HSE06": 4.55}], "agreement": {"margin": 0.03, "all methods": {"on_each_member's_sign": {"agree": 6, "disagree": 0}, "on_each_pair's_order": {"agree": 13, "disagree": 1, "too_close_to_tell": 1}}, "r²SCAN against r²SCAN+rVV10": {"on_each_member's_sign": {"agree": 6, "disagree": 0}, "on_each_pair's_order": {"agree": 14, "disagree": 0, "too_close_to_tell": 1}, "mean_difference": 0.005, "mean_absolute_difference_as_percent_of_the_mean_size": 0.7, "mean_absolute_difference_in_changes_between_members_as_percent_of_their_mean_size": 4.3}, "PBEsol against r²SCAN+rVV10": {"on_each_member's_sign": {"agree": 6, "disagree": 0}, "on_each_pair's_order": {"agree": 15, "disagree": 0}, "mean_difference": -0.468, "mean_absolute_difference_as_percent_of_the_mean_size": 12.5, "mean_absolute_difference_in_changes_between_members_as_percent_of_their_mean_size": 18.7}, "LDA against r²SCAN+rVV10": {"on_each_member's_sign": {"agree": 6, "disagree": 0}, "on_each_pair's_order": {"agree": 15, "disagree": 0}, "mean_difference": -0.46, "mean_absolute_difference_as_percent_of_the_mean_size": 12.3, "mean_absolute_difference_in_changes_between_members_as_percent_of_their_mean_size": 20.8}, "HSE06 against r²SCAN+rVV10": {"on_each_member's_sign": {"agree": 6, "disagree": 0}, "on_each_pair's_order": {"agree": 14, "disagree": 1}, "mean_difference": 1.2, "mean_absolute_difference_as_percent_of_the_mean_size": 32.1, "mean_absolute_difference_in_changes_between_members_as_percent_of_their_mean_size": 30.0}}}, {"quantity": "the barrier to uniform reversal by the tetragonal structure, in meV per formula unit", "methods_and_checks": ["DFT, from structures that the learned potential PET-MAD proposed. Each semilocal functional has its own relaxations, and any other method is a single point on those of r²SCAN+rVV10. A barrier is its top over the starting state, so it leaves out the larger climb from any lower structure on the way. Barriers have no measured values. The nearest checks against measurements follow, for r²SCAN+rVV10. The steepest slope of a uniform reversal's energy against its polarisation, on the route where it's least, against the coercive fields along c of (111) HfO2 films with Ce, Y or Zr: 7.7 times as large on 5 values (mark 50%). This missed our marks. Films switch by nuclei and moving walls."], "members": [{"member": "Si", "r²SCAN+rVV10": 28.4, "r²SCAN": 24.7, "PBEsol": 28.9, "LDA": 31.3, "HSE06": 20.9}, {"member": "Ge", "r²SCAN+rVV10": 37.5, "r²SCAN": 35.7, "PBEsol": 37.7, "LDA": 37.1, "HSE06": 33.5}, {"member": "Ce", "r²SCAN+rVV10": 55.3, "r²SCAN": 54.6, "PBEsol": 51.9, "LDA": 48.8, "HSE06": 53.0}, {"member": "Ti", "r²SCAN+rVV10": 56.2, "r²SCAN": 54.1, "PBEsol": 54.1, "LDA": 53.7, "HSE06": 51.9}, {"member": "C", "r²SCAN+rVV10": 89.5, "r²SCAN": 89.0, "PBEsol": 82.6, "LDA": 85.3, "HSE06": 89.8}, {"member": "Te", "r²SCAN+rVV10": 70.0, "r²SCAN": 66.9, "PBEsol": 65.6, "LDA": 61.2, "HSE06": 65.4}], "agreement": {"margin": 2.0, "all methods": {"on_each_member's_sign": {"agree": 6, "disagree": 0}, "on_each_pair's_order": {"agree": 14, "disagree": 0, "too_close_to_tell": 1}}, "r²SCAN against r²SCAN+rVV10": {"on_each_member's_sign": {"agree": 6, "disagree": 0}, "on_each_pair's_order": {"agree": 14, "disagree": 0, "too_close_to_tell": 1}, "mean_difference": -1.98, "mean_absolute_difference_as_percent_of_the_mean_size": 3.5, "mean_absolute_difference_in_changes_between_members_as_percent_of_their_mean_size": 5.8}, "PBEsol against r²SCAN+rVV10": {"on_each_member's_sign": {"agree": 6, "disagree": 0}, "on_each_pair's_order": {"agree": 14, "disagree": 0, "too_close_to_tell": 1}, "mean_difference": -2.68, "mean_absolute_difference_as_percent_of_the_mean_size": 5.2, "mean_absolute_difference_in_changes_between_members_as_percent_of_their_mean_size": 12.9}, "LDA against r²SCAN+rVV10": {"on_each_member's_sign": {"agree": 6, "disagree": 0}, "on_each_pair's_order": {"agree": 14, "disagree": 0, "too_close_to_tell": 1}, "mean_difference": -3.25, "mean_absolute_difference_as_percent_of_the_mean_size": 7.5, "mean_absolute_difference_in_changes_between_members_as_percent_of_their_mean_size": 19.4}, "HSE06 against r²SCAN+rVV10": {"on_each_member's_sign": {"agree": 6, "disagree": 0}, "on_each_pair's_order": {"agree": 14, "disagree": 0, "too_close_to_tell": 1}, "mean_difference": -3.73, "mean_absolute_difference_as_percent_of_the_mean_size": 6.8, "mean_absolute_difference_in_changes_between_members_as_percent_of_their_mean_size": 11.4}}}, {"quantity": "the barrier to uniform reversal across the cation planes, in meV per formula unit", "methods_and_checks": ["DFT, from structures that the learned potential PET-MAD proposed. Each semilocal functional has its own relaxations, and any other method is a single point on those of r²SCAN+rVV10. A barrier is its top over the starting state, so it leaves out the larger climb from any lower structure on the way. Barriers have no measured values. The nearest checks against measurements follow, for r²SCAN+rVV10. The steepest slope of a uniform reversal's energy against its polarisation, on the route where it's least, against the coercive fields along c of (111) HfO2 films with Ce, Y or Zr: 7.7 times as large on 5 values (mark 50%). This missed our marks. Films switch by nuclei and moving walls."], "members": [{"member": "Si", "r²SCAN+rVV10": 158.1, "r²SCAN": 171.3, "PBEsol": 158.1, "LDA": 153.6, "HSE06": 189.5}, {"member": "Ge", "r²SCAN+rVV10": 150.2, "r²SCAN": 165.5, "PBEsol": 152.5, "LDA": 146.7, "HSE06": 185.7}, {"member": "Ce", "r²SCAN+rVV10": 146.1, "r²SCAN": 159.5, "PBEsol": 150.6, "LDA": 146.8, "HSE06": 179.3}, {"member": "Ti", "r²SCAN+rVV10": 140.4, "r²SCAN": 153.8, "PBEsol": 144.1, "LDA": 140.2, "HSE06": 172.6}, {"member": "C", "note": "Its own record lists a doubt. In LDA the band across the cation planes settled on another way than in r²SCAN+rVV10, so its top (159.3 meV per formula unit) isn't counted as this route's barrier.", "r²SCAN+rVV10": 206.0, "r²SCAN": 215.1, "PBEsol": 210.7, "HSE06": 238.9}, {"member": "Te", "r²SCAN+rVV10": 153.8, "r²SCAN": 165.3, "PBEsol": 155.8, "LDA": 153.4, "HSE06": 184.0}], "agreement": {"margin": 2.0, "all methods": {"on_each_member's_sign": {"agree": 6, "disagree": 0}, "on_each_pair's_order": {"agree": 12, "disagree": 0, "too_close_to_tell": 3}}, "r²SCAN against r²SCAN+rVV10": {"on_each_member's_sign": {"agree": 6, "disagree": 0}, "on_each_pair's_order": {"agree": 14, "disagree": 0, "too_close_to_tell": 1}, "mean_difference": 12.7, "mean_absolute_difference_as_percent_of_the_mean_size": 8.0, "mean_absolute_difference_in_changes_between_members_as_percent_of_their_mean_size": 10.0}, "PBEsol against r²SCAN+rVV10": {"on_each_member's_sign": {"agree": 6, "disagree": 0}, "on_each_pair's_order": {"agree": 14, "disagree": 0, "too_close_to_tell": 1}, "mean_difference": 2.87, "mean_absolute_difference_as_percent_of_the_mean_size": 1.8, "mean_absolute_difference_in_changes_between_members_as_percent_of_their_mean_size": 8.8}, "HSE06 against r²SCAN+rVV10": {"on_each_member's_sign": {"agree": 6, "disagree": 0}, "on_each_pair's_order": {"agree": 14, "disagree": 0, "too_close_to_tell": 1}, "mean_difference": 32.6, "mean_absolute_difference_as_percent_of_the_mean_size": 20.5, "mean_absolute_difference_in_changes_between_members_as_percent_of_their_mean_size": 8.9}, "LDA against r²SCAN+rVV10": {"on_each_member's_sign": {"agree": 5, "disagree": 0}, "on_each_pair's_order": {"agree": 8, "disagree": 0, "too_close_to_tell": 2}, "mean_difference": -1.58, "mean_absolute_difference_as_percent_of_the_mean_size": 1.2, "mean_absolute_difference_in_changes_between_members_as_percent_of_their_mean_size": 31.8}}}, {"quantity": "the barrier on the lowest free path found, in meV per formula unit", "methods_and_checks": ["DFT, from structures that the learned potential PET-MAD proposed. Each semilocal functional has its own relaxations, and any other method is a single point on those of r²SCAN+rVV10. A barrier is its top over the starting state, so it leaves out the larger climb from any lower structure on the way. On a free path the rows of atoms needn't reverse in step, so its barrier depends on the cell's size. The main method is r²SCAN+rVV10. The other methods have only the saddle that is highest in the main one. Barriers have no measured values. The nearest checks against measurements follow, for r²SCAN+rVV10. The steepest slope of a uniform reversal's energy against its polarisation, on the route where it's least, against the coercive fields along c of (111) HfO2 films with Ce, Y or Zr: 7.7 times as large on 5 values (mark 50%). This missed our marks. Films switch by nuclei and moving walls."], "members": [{"member": "Si", "note": "Its own record lists a doubt. On the free path HSE06 has only a point at the r²SCAN+rVV10 top, and is much lower there. Its own top may lie elsewhere on that path and be higher.", "r²SCAN+rVV10": 16.9, "r²SCAN": 14.0, "PBEsol": 19.2, "LDA": 19.1, "HSE06": 11.8}, {"member": "Ge", "r²SCAN+rVV10": 32.5, "r²SCAN": 31.3, "PBEsol": 33.0, "LDA": 31.0, "HSE06": 29.3}, {"member": "Ce", "note": "Its rows are in step at its top.", "r²SCAN+rVV10": 54.1, "r²SCAN": 53.9, "PBEsol": 50.6, "LDA": 46.0, "HSE06": 51.9}, {"member": "Ti", "note": "Its rows are in step at its top.", "r²SCAN+rVV10": 53.7, "r²SCAN": 51.9, "PBEsol": 51.9, "LDA": 50.6}, {"member": "C", "r²SCAN+rVV10": 70.1, "r²SCAN": 64.5, "PBEsol": 65.2, "LDA": 70.9, "HSE06": 62.5}, {"member": "Te", "r²SCAN+rVV10": 58.1, "r²SCAN": 62.4, "PBEsol": 56.7, "LDA": 56.3}]}, {"quantity": "the polarisation that reverses by the tetragonal structure, in μC/cm²", "methods_and_checks": ["DFT, from structures that the learned potential PET-MAD proposed. Each semilocal functional has its own relaxations, and any other method is a single point on those of r²SCAN+rVV10. The nearest checks against measurements follow, for r²SCAN+rVV10. The polarisation by the tetragonal route, against spontaneous ones inferred from Y-doped HfO2 films: 12% off on 3 values (mark 20%). This met our marks. That polarisation, against √3 times the remanent one of (111) HfO2 films with Ce, Y or Zr: 2.1 times as large on 5 values (mark 20%); the changes are 46% off; 2 of 2 go the right way. This missed our marks. A remanent value counts only the part of a film that is polar and switches."], "members": [{"member": "Si", "r²SCAN+rVV10": 50.1, "r²SCAN": 47.9, "PBEsol": 50.7, "LDA": 53.0}, {"member": "Ge", "r²SCAN+rVV10": 49.7, "r²SCAN": 47.5, "PBEsol": 50.5, "LDA": 53.1}, {"member": "Ce", "r²SCAN+rVV10": 52.7, "r²SCAN": 50.7, "PBEsol": 53.1, "LDA": 55.2}, {"member": "Ti", "r²SCAN+rVV10": 53.7, "r²SCAN": 51.3, "PBEsol": 54.4, "LDA": 57.0}, {"member": "C", "r²SCAN+rVV10": 51.4, "PBEsol": 52.0, "LDA": 53.9}, {"member": "Te", "r²SCAN+rVV10": 51.9, "r²SCAN": 49.9, "PBEsol": 52.5, "LDA": 54.7}]}, {"quantity": "the polarisation that reverses across the cation planes, in μC/cm²", "methods_and_checks": ["DFT, from structures that the learned potential PET-MAD proposed. Each semilocal functional has its own relaxations, and any other method is a single point on those of r²SCAN+rVV10. The nearest checks against measurements follow, for r²SCAN+rVV10. The polarisation by the tetragonal route, against spontaneous ones inferred from Y-doped HfO2 films: 12% off on 3 values (mark 20%). This met our marks. That polarisation, against √3 times the remanent one of (111) HfO2 films with Ce, Y or Zr: 2.1 times as large on 5 values (mark 20%); the changes are 46% off; 2 of 2 go the right way. This missed our marks. A remanent value counts only the part of a film that is polar and switches."], "members": [{"member": "Si", "r²SCAN+rVV10": 71.7, "r²SCAN": 73.2, "PBEsol": 71.3, "LDA": 71.0}, {"member": "Ge", "r²SCAN+rVV10": 71.5, "r²SCAN": 73.0, "PBEsol": 71.0, "LDA": 70.4}, {"member": "Ce", "r²SCAN+rVV10": 67.7, "r²SCAN": 69.2, "PBEsol": 67.7, "LDA": 67.6}, {"member": "Ti", "r²SCAN+rVV10": 67.7, "r²SCAN": 69.4, "PBEsol": 67.3, "LDA": 66.8}, {"member": "C", "r²SCAN+rVV10": 69.6, "r²SCAN": 70.5, "PBEsol": 69.3, "LDA": 69.4}, {"member": "Te", "r²SCAN+rVV10": 68.8, "r²SCAN": 70.1, "LDA": 68.3}]}]}